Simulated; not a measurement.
{"formula": "C14H12CdN8S2", "space_group": "P-1", "property": "spin–orbit splittings at the band edges", "method": {"name": "r²SCAN with spin–orbit coupling", "program": "dft", "known_error": "In our tests on 11 semiconductors with no atom heavier than tellurium, r²SCAN's split-off energies were typically 5% under the measured ones (in Carrier and Wei, arXiv:cond-mat/0403409), while its gaps are usually too narrow, and its spin splittings have had only one test against measurement (Sakano et al., arXiv:1205.3005)."}, "notes": ["The bands, and so the gap, were made self-consistent with spin–orbit coupling, with no atom moved.", "The crystal has an inversion, which with time reversal keeps every level twofold, so no band's spins are split.", "Coordinates of k are in the reciprocal axes of the conventional cell.", "The remaining notes are on the crystal's structure and ground state.", "The gap in r²SCAN+rVV10 is typically 20 to 30% too narrow, by our tests."], "structure": {"cell": {"a": 5.959, "b": 7.328, "c": 10.306, "alpha": 70.77, "beta": 81.74, "gamma": 84.43}, "sites": [["Cd", "1a", 0, 0, 0], ["C", "2i", 0.1018, 0.2002, 0.3646], ["C", "2i", 0.1175, 0.1133, 0.2612], ["C", "2i", 0.2196, 0.7328, 0.8048], ["C", "2i", 0.2319, 0.6452, 0.703], ["C", "2i", 0.2733, 0.2885, 0.5461], ["C", "2i", 0.2771, 0.162, 0.4589], ["C", "2i", 0.5009, 0.2249, 0.8837], ["N", "2i", 0.0433, 0.8532, 0.8223], ["N", "2i", 0.0735, 0.6778, 0.6187], ["N", "2i", 0.319, 0.1648, 0.9096], ["N", "2i", 0.4196, 0.0179, 0.4554], ["H", "2i", 0.1236, 0.2634, 0.6236], ["H", "2i", 0.2607, 0.016, 0.2471], ["H", "2i", 0.252, 0.4403, 0.4834], ["H", "2i", 0.35, 0.7057, 0.8732], ["H", "2i", 0.375, 0.5472, 0.6893], ["H", "2i", 0.4258, 0.2608, 0.5976], ["S", "2i", 0.2485, 0.6853, 0.1584]], "relaxed_in": "r²SCAN+rVV10", "starting_structure": "a measured one from the Crystallography Open Database"}, "values": {"r²SCAN_gap_without_the_coupling_eV": 2.08, "r²SCAN_gap_with_the_coupling_eV": 2.08, "valence_top_at": "zone-boundary point k = (0.5, 0.5, 0.5)", "conduction_bottom_at": "near k = (0.42, 0.42, 0.17)", "valence_spin_splitting_meV": 0, "valence_spin_splitting_coefficient_α_eV_Å": 0, "conduction_spin_splitting_meV": 0, "conduction_spin_splitting_coefficient_α_eV_Å": 0}, "ground_state": {"method": "r²SCAN+rVV10", "program": "dft", "energy_above_hull_meV_per_atom": 273, "magnetic_order": "none"}, "notes_on_the_results": {"notes": ["Without the coupling, neither edge is a threefold level that lies clear of the other bands, so no split-off energy is given.", "The remaining notes are on the crystal's structure and ground state.", "Its volume ends 5% smaller than in the measured structure from which it began. The calculation leaves out thermal and zero-point expansion."]}, "run_times": {"this_property": ["r²SCAN single point, 2 runs (37 atoms): 6 s (24 k-points) and 11 s (105 k-points) on 16 vCPUs (AMD EPYC).", "r²SCAN single point with band energies, 2 runs (37 atoms, 24 k-points): 12 s (bands at 46 k-points) and 21 s (bands at 106 k-points) on 16 vCPUs (AMD EPYC).", "r²SCAN+SOC single point with band energies (37 atoms, 24 k-points, with a search for the band edges over many further k-points): 24 s on 16 vCPUs (AMD EPYC).", "Together these used 20 vCPU-minutes."]}}